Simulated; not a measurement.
{"formula": "IrPtP", "space_group": "F-43m", "property": "relaxed structure and formation energy", "method": {"name": "r²SCAN", "program": "our DFT code", "known_error": "On compounds other than oxides and halides in our tests, it missed measured formation enthalpies by 0.06 eV per atom and volumes by 1.6% on average. Its competing phases and elements may have used any of our builds. Put on one zero, their energies agreed within 0.13 meV per atom in nine of ten, but about one magnetic run in fifty ended in another state."}, "notes": ["A learned potential took the relaxation's first steps, and DFT finished it. No distortion of lower symmetry was looked for, except any that an order of spins or orbitals brings, so the crystal may be unstable against one.", "The values with spin–orbit coupling rest on a further run, with no atom moved. All the others leave it out. In our tests on six compounds, our DFT code and VASP differed by 0.01 eV per atom on average in the coupling's effect on the formation energy.", "The hull is built from a list of measured and predicted phases of these elements, in the same method. Most of those were relaxed by a learned potential and then loosely by DFT, which in a few left the potential's cell as it was.", "In our tests the cohesive energies of 22 transition metals missed by 0.4 eV per atom on average, and a compound carries its elements' errors in proportion.", "The states at the Fermi level are averaged over about 0.1 eV.", "The formation energy is relative to fcc Ir, fcc Pt and black P (measured enthalpies usually start from red P or else from white P, which lies higher).", "Our list of phases has no other structure of this formula, so none was compared."], "structure": {"cell": {"a": 5.616}, "sites": [["Ir", "4a", 0, 0, 0], ["Pt", "4b", 0.5, 0.5, 0.5], ["P", "4c", 0.25, 0.25, 0.25]], "relaxed_in": "r²SCAN", "before_relaxation": {"source": "a calculated one from the Alexandria database", "space_group": "F-43m", "cell": {"a": 5.663}, "sites": [["Ir", "4a", 0, 0, 0], ["Pt", "4b", 0.5, 0.5, 0.5], ["P", "4c", 0.25, 0.25, 0.25]]}}, "values": {"formation_energy_eV_per_atom": -0.354, "energy_above_hull_meV_per_atom": 131, "cohesive_energy_eV_per_atom": 5.75, "band_gap_eV": 0.0, "states_at_fermi_level_per_eV_per_atom": 0.64, "unenhanced_sommerfeld_coefficient_mJ_per_K2_per_mol_of_atoms": 1.51, "density_g_per_cm3": 15.68, "volume_Å3_per_atom": 14.76, "magnetic_order": "none", "formation_energy_with_spin_orbit_eV_per_atom": -0.328, "band_gap_with_spin_orbit_eV": 0.0, "states_at_fermi_level_with_spin_orbit_per_eV_per_atom": 0.49, "dimensions_of_bonding": 3, "is_polar": false, "nearest_neighbours_Å": {"Ir–P": 2.43, "Pt–P": 2.43}, "neighbours": {"Ir": "4 P at 2.43 Å and 6 Pt at 2.81 Å [IrP₄ tetrahedron]", "Pt": "4 P at 2.43 Å and 6 Ir at 2.81 Å [PtP₄ tetrahedron]", "P": "4 Pt at 2.43 Å and 4 Ir at 2.43 Å [PPt₄Ir₄ cube]"}, "shortest_distances_of_other_pairs_Å": {"Ir–Ir": 3.97, "Pt–Pt": 3.97}, "lowest_mixture_of_other_formulas": [{"formula": "Ir2P", "space_group": "Fm-3m", "share_of_atoms": 0.467, "formation_energy_eV_per_atom": -0.475, "structure_is_from": "the Materials Project"}, {"formula": "Pt5P2", "space_group": "C2/c", "share_of_atoms": 0.467, "formation_energy_eV_per_atom": -0.445, "structure_is_from": "the Materials Project"}, {"formula": "IrP2", "space_group": "P2_1/c", "share_of_atoms": 0.067, "formation_energy_eV_per_atom": -0.829, "structure_is_from": "the Materials Project"}], "energy_above_that_mixture_meV_per_atom": 131}, "notes_on_the_results": {"notes": ["Through its 4 P, Ir shares edges with 6 Pt, and corners with 12 Ir (Ir–P–Ir 109°) and 4 Pt. Through its 4 P, Pt shares edges with 6 Ir, and corners with 4 Ir and 12 Pt (Pt–P–Pt 109°).", "No lower state came from starting with parallel spins."]}, "run_times": {"relaxation_and_ground_state": ["The learned potential PET-MAD, first guess at the structure, which DFT may not use (3 atoms): 16 s on 4 vCPUs (Intel Xeon).", "Our DFT code, r²SCAN single point, 4 runs (3 atoms): from 4 s (6×6×6 k-mesh, spin-polarised) to 6 s (9×9×9 k-mesh, spin-polarised, light settings) on 4 vCPUs (Intel Xeon), summing to 19 s.", "Our DFT code, r²SCAN relaxation, 2 runs (3 atoms): 12 s (17×17×17 k-mesh, 4 steps) and 14 s (1,024 k-points, 5 steps) on 4 vCPUs (Intel Xeon).", "Our DFT code, r²SCAN single point with band energies (3 atoms, 1,024 k-points, bands at 177 k-points): 20 s on 4 vCPUs (Intel Xeon).", "Our DFT code, r²SCAN single point with density of states (3 atoms, 15×15×15 k-mesh): 26 s on 4 vCPUs (Intel Xeon).", "Our DFT code, r²SCAN+SOC single point with density of states (3 atoms, 15×15×15 k-mesh): 15 s on 16 vCPUs (Intel Xeon).", "Together these used 11 vCPU-minutes."]}}